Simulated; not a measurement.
{"formula": "Ba2CuAl", "space_group": "Amm2", "property": "optical response and colour of a metal", "method": {"name": "r²SCAN", "program": "dft", "known_error": "In our tests on 21 metals, its reflectance near 633 nm missed the measured one by 4 percentage points in the median, but by 19 to 28 in copper, TiN and AuAl₂, and in an earlier test by 38 in VN."}, "notes": ["The spectrum is that of independent particles, without local fields or spin–orbit coupling. The free electrons' damping isn't calculated, but taken as 0.1 eV. The transitions between bands are smeared by 0.1 eV, and their lifetimes, which would smooth peaks and dips, are left out.", "A reflectance is a flat surface's at normal incidence, and the colour is that of its mirror reflection in daylight. They and ε are means over polarisations. The film is free-standing and has that mean ε, and the sunlight is AM1.5G. The sphere is far smaller than the wavelength, and a value for a range is a mean over photon energy. The dip is the lowest clear local minimum from 390 to 750 nm, and its place is only rough.", "r²SCAN puts the filled d bands of Cu too high, so any transitions from them begin too low, in a true metal by some tenths of an eV.", "The lowest plasmon is taken as the first energy at which ε₁ rises through zero with an ε₂ under 2, or under 5 if that zero is sharp. The strongest peak of energy loss can lie far higher. Over 8 eV ε₁ often grazes zero, so the plasmon can be many eV wide, and another zero could have counted. Its energy hasn't been tested against measurement."], "caution": "The crystal's structure or ground state is in some doubt; see the notes after the results.", "values": {"unscreened_plasma_energy_of_free_electrons_eV": 2.44, "least_unscreened_plasma_energy_over_polarisations_eV": 1.82, "polarisation_of_plasmon_and_onset": "along a", "lowest_plasmon_eV": 8.1, "interband_onset_eV": null, "reflectance_percent": {"450 nm": 45, "550 nm": 52, "633 nm": 53, "650 nm": 52}, "permittivity_at_633_nm": {"ε1": -0.26, "ε2": 16}, "dip_in_reflectance": {"wavelength_nm": 410, "reflectance_percent": 42}, "interband_ε2": {"0.5 eV": 45, "0.75 eV": 28, "1 eV": 18, "1.25 eV": 15, "1.5 eV": 16, "2 eV": 15, "3 eV": 8.4, "5 eV": 2.8}, "plasmonic_quality_−ε1/ε2_at_633_nm": 0.02, "colour_CIELAB": {"L*": 77, "a*": -1, "b*": 6, "C*": 6}, "sunlight_absorbed_by_an_opaque_piece_percent": 48, "daylight_through_a_10_nm_film_percent": 32, "width_of_hyperbolic_range_eV": 0.0, "absorption_of_a_small_sphere_in_water_um2_per_um3": {"400 to 700 nm": 24, "700 to 1350 nm": 6.2}, "mean_interband_ε2_from_800_to_2500_nm": 22}, "structure": {"cell": {"a": 4.616, "b": 5.421, "c": 10.993}, "sites": [["Ba", "2a", 0, 0, 0], ["Ba", "2b", 0.5, 0, 0.3058], ["Cu", "2a", 0, 0, 0.6889], ["Al", "2b", 0.5, 0, 0.6226]], "relaxed_in": "r²SCAN", "starting_structure": "a calculated one from the Alexandria database"}, "ground_state": {"method": "r²SCAN", "program": "dft", "energy_above_hull_meV_per_atom": 80, "magnetic_order": "none"}, "notes_on_the_results": {"notes": ["The free electrons' plasma energy is 2.44 eV (3.0 along a, 2.3 along b and 1.8 along c). The plasmon is given for light polarised along a, where the crystal conducts best. With the transitions between bands, the lowest plasmon lies at 8.10 eV, where that polarisation's ε₁ rises through zero and ε₂, with the free electrons' part, is 0.73.", "For light polarised along a, the ε₂ of the transitions between bands is already over 1 at 0.3 eV, the lowest energy that is looked at, so no onset is given. A clear window, in which it stays under 1 just above the plasmon, is looked for only where the plasmon lies under 5 eV.", "At 633 nm, by axis, ε is −6.8 + 11i along a, 2.0 + 16i along b and 4.0 + 21i along c. Depending on the polarisation, it reflects 60% along a, 48% along b and 51% along c, a contrast of 12 points.", "Between 0.5 and 5 eV, a small sphere of it in water absorbs with its most prominent peak at 4.84 eV, where its cross-section for each volume is 148 μm² per μm³ and ε is −2.4 + 2.7i for the polarisation that absorbs most. The sphere's plasmon needs ε₁ near −3.5 and a small ε₂.", "From 0.34 eV to 2.22 eV, ε₁ is negative for one polarisation and positive for another, and that is the widest of several such stretches. But to count as hyperbolic it has to be larger in size than ε₂ in both, and no such range is 0.05 eV wide. Within that stretch it comes nearest at 1.15 eV, where ε is −21 + 22i along a, 6.4 + 10i along b and 15 + 15i along c.", "The remaining notes are on the crystal's structure and ground state.", "Another structure of this formula, one from Alexandria in space group R3m, lies 18 meV per atom below the crystal."]}, "run_times": {"this_property": ["r²SCAN single point with independent-particle optics (4 atoms, 420 k-points, 210-point k-mesh for the optics, 70 bands, k·p interpolation between the k-points): 64 s on 4 vCPUs (Intel Xeon)."]}}